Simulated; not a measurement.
{"formula": "Cu2PtO5", "space_group": "C2/c", "property": "surface energy and work function", "of": {"face": "(0 0 1)", "termination": "half a plane of O, with half a plane of Pt at 0.35 Å, half a plane of O at 0.69 Å and O at 1.25 Å beneath it as cut"}, "method": {"name": "r²SCAN on a slab", "program": "dft", "known_error": "In our r²SCAN tests on four faces of Fe and Ni, work functions were 0.25 to 1.0 eV too low, and Fe's mean surface energy matched measurement; other magnets' are untested."}, "notes": ["The slab was started in the crystal's magnetic order, and no other was tried at the face.", "The surface stress is rough: in our test on one face of a metal, it went from 0.8 to 1.9 N/m with the mesh and the thickness.", "The moments are sizes, for each element's outermost atoms, however deep those lie. Each is within a sphere whose radius is about 0.4 of its atom's shortest bond, so a change in that bond at the face changes the value by that alone.", "The cut isn't flat, but goes round some atoms.", "The cut breaks 12.0 Cu–O (1.98 to 2.08 Å) and 8.0 Pt–O (1.95 to 2.02 Å) bonds per nm², for the two new faces together.", "The slab is bare and stoichiometric. A learned potential (PET-OMat) chose its cut and starting positions, from which r²SCAN relaxed it. A reconstruction may have been missed, and no other thickness was tried.", "The values leave out spin–orbit coupling.", "The remaining notes are on the crystal's structure and ground state.", "Without a U, r²SCAN can turn an insulating oxide or halide with moments into a metal.", "r²SCAN can give a metal moments that are too large, or that the real one lacks, and can choose the wrong order."], "caution": "The crystal's structure or ground state is in some doubt; see the notes after the results.", "structure": {"cell": {"a": 9.697, "b": 5.147, "c": 7.021, "beta": 110.79}, "sites": [["Cu", "8f", 0.1289, 0.4857, 0.2191], ["Pt", "4a", 0, 0, 0], ["O", "4e", 0, 0.8087, 0.25], ["O", "8f", 0.0822, 0.3405, 0.4496], ["O", "8f", 0.1921, 0.1616, 0.1428]], "relaxed_in": "r²SCAN", "starting_structure": "a calculated one from the Alexandria database", "slab": {"atoms": 64, "thickness_A": 13.1, "surface_cell": {"a": 5.5, "b": 9.1, "gamma": 94.0}}}, "values": {"surface_energy_J_per_m2": 1.41, "work_function_eV": 6.58, "tensile_surface_stress_averaged_over_directions_N_per_m": 0.2, "outer_atoms_move_out_from_slab_middle_A": {"O": -0.33}, "moment_within_spheres_of_topmost_atoms_μB": {"O": 0.27, "Cu": {"least": 0.09, "greatest": 0.62}}, "their_moment_within_spheres_in_the_crystal_μB": {"O": 0.14, "Cu": 0.82}}, "ground_state": {"method": "r²SCAN", "program": "dft", "energy_above_hull_meV_per_atom": 65, "magnetic_order": "antiferromagnetic"}, "notes_on_the_results": {"notes": ["The slab has a gap of 0.11 eV, at whose middle the Fermi level is taken.", "The remaining notes are on the crystal's structure and ground state.", "In its magnetic order, a distortion strains the crystal by up to 0.3% and shifts atoms by up to 0.04 Å, which is averaged out in the structure that is given."]}, "run_times": {"this_property": ["The learned potential PET-OMat, first guess at the structure, which DFT may not use (32 atoms): 12 s on 4 vCPUs (AMD EPYC).", "The learned potential PET-OMat, screening and relaxations of candidate slabs, 6 runs: from 11 s (at most 96 atoms) to 6.6 min (at most 130 atoms, 8 faces) on 16 vCPUs, summing to 21 min.", "r²SCAN relaxation in a fixed cell, 2 runs (spin-polarised, cell with vacuum): 13 min (96 atoms, 24 k-points, 7 steps) and 28 min (64 atoms, 28 k-points, 16 steps) on 16 vCPUs (Intel Xeon).", "r²SCAN relaxation in a fixed cell (128 atoms, 16 k-points, spin-polarised, cell with vacuum, 9 steps): 18 min on 32 vCPUs (Intel Xeon).", "r²SCAN single point, 6 runs (spin-polarised): from 5.0 min (32 atoms, 690 k-points) to 37 min (128 atoms, 30 k-points, cell with vacuum) on 16 vCPUs (Intel Xeon), summing to 74 min.", "r²SCAN single point with band energies (64 atoms, 60 k-points, bands at 22 k-points, spin-polarised, cell with vacuum): 10 min on 16 vCPUs (Intel Xeon).", "Together these used 49 vCPU-hours.", "These runs were for 3 cuts of its faces together."]}}